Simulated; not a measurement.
{"formula": "BaTiSe3", "space_group": "P6_3/mmc", "property": "surface energy and work function", "of": {"face": "(1 1 -2 0)", "termination": "half a plane of Se, with BaTiSe at 1.79 Å beneath it as cut"}, "method": {"name": "r²SCAN+rVV10 on a slab", "program": "dft", "known_error": "In our r²SCAN tests, work functions were 0.2 eV too low on average and up to 0.7 (37 faces of 16 crystals), and five elements' mean surface energies within 21% of measurement; compounds' are untested."}, "notes": ["The surface stress is rough: in our test on one face of a metal, it went from 0.8 to 1.9 N/m with the mesh and the thickness.", "The cut leaves half of one plane on each side, and a face that ends in a whole plane can have very different values.", "The cut breaks 21.9 Ba–Se (3.51 to 3.61 Å) bonds per nm², for the two new faces together.", "The slab is bare and stoichiometric. A learned potential (PET-OMat) chose its cut and starting positions, from which r²SCAN+rVV10 relaxed it, with its middle held. A reconstruction may have been missed, and no other thickness was tried."], "values": {"surface_energy_J_per_m2": 0.52, "work_function_eV": 4.92, "tensile_surface_stress_averaged_over_directions_N_per_m": 0.1, "outer_atoms_move_out_from_slab_middle_A": {"Se": -0.03}}, "structure": {"cell": {"a": 7.028, "c": 6.008}, "sites": [["Ba", "2c", "1/3", "2/3", 0.25], ["Ti", "2a", 0, 0, 0], ["Se", "6h", 0.8306, 0.6612, 0.25]], "relaxed_in": "r²SCAN+rVV10", "starting_structure": "a calculated one from the Materials Project", "slab": {"atoms": 30, "thickness_A": 10.5, "surface_cell": {"a": 6.01, "b": 12.17, "gamma": 90.0}}}, "ground_state": {"method": "r²SCAN+rVV10", "program": "dft", "energy_above_hull_meV_per_atom": 5, "magnetic_order": "none"}, "run_times": {"this_property": ["The learned potential PET-OMat, first guess at the structure, which DFT may not use (10 atoms): 10 s on 4 vCPUs (AMD EPYC).", "The learned potential PET-OMat, screening and relaxations of candidate slabs, 4 runs (at most 112 atoms): from 53 s (1 face) to 6.0 min (12 faces) on 16 vCPUs, summing to 9.4 min.", "r²SCAN+rVV10 relaxation in a fixed cell, 4 runs (cell with vacuum): from 41 s (30 atoms, 18 k-points, 5 steps) to 2.1 min (30 atoms, 24 k-points, 7 steps) on 16 vCPUs (AMD EPYC), summing to 6.0 min.", "r²SCAN+rVV10 single point, 8 runs: from 20 s (10 atoms, 855 k-points) to 2.1 min (30 atoms, 64 k-points, cell with vacuum) on 16 vCPUs, summing to 7.6 min.", "r²SCAN+rVV10 single point with band energies (30 atoms, 64 k-points, bands at 15 k-points, cell with vacuum): 96 s on 16 vCPUs (AMD EPYC).", "Together these used 6.6 vCPU-hours.", "These runs were for 4 cuts of its faces together."]}}